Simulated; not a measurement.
{"formula": "K3YSc2S6", "space_group": "C2/m", "property": "Bader charges", "method": {"name": "r²SCAN, with Bader's analysis of the density", "program": "our DFT code", "known_error": "In our tests on over 100 crystals, our DFT code's and VASP's mean charges of an element differed by 0.01 e in the median, and by about 0.3 e at most, in perchlorates, where our DFT code's match a calculation with all the electrons."}, "notes": ["A Bader charge is not an oxidation state: in a salt it's usually smaller, and in an alloy it also counts how the atoms share the space.", "Our own script averages the atoms' charges, and gives any maximum of the density on a bond between two like atoms of a non-metal or metalloid to those atoms.", "The remaining notes are on the crystal's structure and ground state.", "The gap in r²SCAN is typically 20 to 30% too narrow, by our tests."], "structure": {"cell": {"a": 6.754, "b": 11.7, "c": 7.62, "beta": 107.21}, "sites": [["K", "2a", 0, 0, 0], ["K", "4g", 0, 0.3355, 0], ["Y", "2d", 0, 0.5, 0.5], ["Sc", "4h", 0, 0.1669, 0.5], ["S", "4i", 0.2195, 0, 0.6958], ["S", "8j", 0.2384, 0.3271, 0.6963]], "relaxed_in": "r²SCAN", "starting_structure": "a calculated one from the Alexandria database"}, "values": {"mean_charges_e": {"K": 0.8, "Y": 2.03, "Sc": 1.9, "S": -1.38}, "mean_basin_volumes_Å3": {"K": 20.6, "Y": 14.3, "Sc": 10.4, "S": 31.8}}, "ground_state": {"method": "r²SCAN", "program": "our DFT code", "energy_above_hull_meV_per_atom": 8, "magnetic_order": "none"}, "run_times": {"this_property": ["Our DFT code, r²SCAN single point with Bader charges (12 atoms, 180 k-points): 10 s on 16 vCPUs (Intel Xeon)."]}}